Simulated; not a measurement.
{"formula": "MgTi4Ru5", "space_group": "P4/mmm", "property": "relaxed structure and formation energy", "method": {"name": "r²SCAN", "program": "dft", "known_error": "On alloys and other crystals with few anions or none in our tests, it missed measured formation enthalpies by 0.05 eV per atom and volumes by 1.5% on average. Its competing phases and elements may have used any of our builds. Put on one zero, their energies agreed within 0.13 meV per atom in nine of ten, but about one magnetic run in fifty ended in another state."}, "notes": ["A learned potential took the relaxation's first steps, and DFT finished it. No distortion of lower symmetry was looked for, except any that an order of spins or orbitals brings, so the crystal may be unstable against one.", "The hull is built from a list of measured and predicted phases of these elements, in the same method. Most of those were relaxed by a learned potential and then loosely by DFT, which in a few left the potential's cell as it was.", "In our tests the cohesive energies of 22 transition metals missed by 0.4 eV per atom on average, and a compound carries its elements' errors in proportion.", "The states at the Fermi level are averaged over about 0.1 eV.", "A label such as Ti1 counts that element's sites, in the structure's order.", "The formation energy is relative to hcp Mg, ω-Ti (lower in r²SCAN than its usual form) and hcp Ru.", "Our list of phases has no other structure of this formula, so none was compared."], "values": {"formation_energy_eV_per_atom": -0.682, "energy_above_hull_meV_per_atom": 12, "cohesive_energy_eV_per_atom": 5.87, "band_gap_eV": 0.0, "states_at_fermi_level_per_eV_per_atom": 0.43, "unenhanced_sommerfeld_coefficient_mJ_per_K2_per_mol_of_atoms": 1.01, "density_g_per_cm3": 8.23, "volume_Å3_per_atom": 14.55, "magnetic_order": "none", "dimensions_of_bonding": 3, "is_polar": false, "nearest_neighbours_Å": {"Ti–Ru": 2.56, "Mg–Ru": 2.76}, "neighbours": {"Mg": "8 Ru at 2.76 Å, 2 Ti at 3.06 Å and 4 Mg at 3.07 Å", "Ti1": "8 Ru (4 at 2.56 and 4 at 2.72 Å), 1 Mg at 3.06 Å and 5 Ti (4 at 3.07 and 1 at 3.11 Å)", "Ti2": "8 Ru (4 at 2.62 and 4 at 2.67 Å) and 6 Ti (4 at 3.07, 1 at 3.10 and 1 at 3.11 Å)", "Ru1": "8 Ti at 2.67 Å and 6 Ru (2 at 3.02 and 4 at 3.07 Å)", "Ru2": "4 Ti at 2.56 Å, 4 Mg at 2.76 Å and 5 Ru (1 at 3.00 and 4 at 3.07 Å)", "Ru3": "8 Ti (4 at 2.62 and 4 at 2.72 Å) and 6 Ru (1 at 3.00, 1 at 3.02 and 4 at 3.07 Å)"}, "lowest_mixture_of_other_formulas": [{"formula": "TiRu", "space_group": "Pm-3m", "share_of_atoms": 0.8, "formation_energy_eV_per_atom": -0.839, "structure_is_from": "the Materials Project"}, {"formula": "Mg3Ru2", "space_group": "P4_132", "share_of_atoms": 0.167, "formation_energy_eV_per_atom": -0.138, "structure_is_from": "the Materials Project"}, {"formula": "Ru", "share_of_atoms": 0.033}], "energy_above_that_mixture_meV_per_atom": 12}, "structure": {"cell": {"a": 3.069, "c": 15.442}, "sites": [["Mg", "1a", 0, 0, 0], ["Ti", "2g", 0, 0, 0.1983], ["Ti", "2g", 0, 0, 0.3995], ["Ru", "1d", 0.5, 0.5, 0.5], ["Ru", "2h", 0.5, 0.5, 0.1102], ["Ru", "2h", 0.5, 0.5, 0.3042]], "relaxed_in": "r²SCAN", "before_relaxation": {"source": "a calculated one from the Alexandria database", "space_group": "P4/mmm", "cell": {"a": 3.086, "c": 15.557}, "sites": [["Mg", "1a", 0, 0, 0], ["Ti", "2g", 0, 0, 0.1984], ["Ti", "2g", 0, 0, 0.3995], ["Ru", "1d", 0.5, 0.5, 0.5], ["Ru", "2h", 0.5, 0.5, 0.1107], ["Ru", "2h", 0.5, 0.5, 0.3042]]}}, "notes_on_the_results": {"notes": ["No lower state came from starting with parallel or opposed spins."]}, "run_times": {"relaxation_and_ground_state": ["The learned potential PET-MAD, first guess at the structure, which DFT may not use (10 atoms): 15 s on 4 vCPUs (AMD EPYC).", "r²SCAN single point, 7 runs (10 atoms): from 9 s (64 k-points, spin-polarised) to 17 s (256 k-points, spin-polarised, light settings) on 4 vCPUs (AMD EPYC), summing to 95 s.", "r²SCAN single point, 4 runs (20 atoms, 128 k-points, spin-polarised, light settings): 10 to 15 s each on 16 vCPUs (AMD EPYC), summing to 46 s.", "r²SCAN relaxation (10 atoms, 288 k-points, 6 steps): 11 s on 16 vCPUs (AMD EPYC).", "r²SCAN single point with band energies (10 atoms, 324 k-points, bands at 162 k-points): 8 s on 16 vCPUs (AMD EPYC).", "Together these used 25 vCPU-minutes."]}}